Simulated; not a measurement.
{"formula": "Ca3Zn4In2", "space_group": "C2/m", "property": "orbital make-up of the electronic states", "method": {"name": "r²SCAN, with Löwdin's projections of the states", "program": "our DFT code", "known_error": "In our tests on 61 crystals, our DFT code and VASP agreed within 0.05 eV on a centre and 1 point on a share nine times in ten, but another choice of orbitals often changes a share by 10 to 60% of itself, and typically moves a centre by 0.1 eV, or by 0.3 for an early metal's d and 0.7 for a metal's p."}, "notes": ["Our DFT code projects the states on free atoms' orbitals, made orthogonal by Löwdin's method, and our own script averages over energy, so counts and shares are approximate.", "A shell's centre is the mean energy of the middle 80% of its filled states, over all its element's atoms, and its marks are the means around their 10% and 90% points. Its count includes its share of the bonds, so a formally empty shell has one too.", "In our tests against measurement (in arXiv:1505.05245 and arXiv:2007.11150), r²SCAN put the d states of Zn and Cd 1.6 to 3.2 eV too high.", "Energies are from the Fermi level, and states are counted down to −17 eV. A shell may have gaps between its marks, so its centre is a mean and needn't be a level. Weight in a distant band can pull a mark far out, and the centre too.", "Densities of states are of both spins, and are converged to about 5%, except beside narrow peaks and in dips. Those at the Fermi level are averaged over about 0.1 eV, so beside a steep edge they take in its tail.", "The rest of the states lies in shells that aren't named, such as most elements' outer s, or in no orbital, as between the atoms. Most metals' empty p shells aren't projected on, so their neighbours' counts and shares take in part of that weight.", "The empty d shell of Ca is projected on for the shares, and not for the counts.", "The d shell of Ca is wide enough to take in part of the neighbours' states, so its weight at the Fermi level can be too high.", "These states are calculated without spin–orbit coupling, which would split In 5p."], "structure": {"cell": {"a": 10.972, "b": 4.628, "c": 8.861, "beta": 113.18}, "sites": [["Ca", "2a", 0, 0, 0], ["Ca", "4i", 0.3464, 0, 0.32], ["Zn", "4i", 0.0738, 0, 0.4157], ["Zn", "4i", 0.2756, 0, 0.9492], ["In", "4i", 0.3671, 0, 0.7034]], "relaxed_in": "r²SCAN", "starting_structure": "a calculated one from the Alexandria database"}, "values": {"filled_shells": {"Zn 3d": {"electrons_per_atom": 10.0, "centre_eV": -7.28, "lower_mark_eV": -7.6, "upper_mark_eV": -7.0}, "In 5s": {"electrons_per_atom": 1.6, "centre_eV": -5.49, "lower_mark_eV": -7.7, "upper_mark_eV": -2.3}, "In 5p": {"electrons_per_atom": 3.5, "centre_eV": -1.79, "lower_mark_eV": -5.1, "upper_mark_eV": -0.3}}, "states_at_the_fermi_level_per_eV_per_atom": 0.39, "mean_states_per_eV_per_atom_in_ranges_from_the_fermi_level": {"−1.5 to 0 eV": 0.51, "−0.3 to 0 eV": 0.48, "0 to 0.3 eV": 0.36, "0 to 1.5 eV": 0.4}, "shares_at_the_fermi_level_percent": {"Ca 3d": 36, "In 5p": 33, "In 5s": 1, "Zn 3d": 1, "the rest": 29}, "states_at_the_fermi_level_per_eV_per_atom_of_its_element": {"Ca 3d": 0.43, "Zn 3d": 0.007, "In 5s": 0.019, "In 5p": 0.57}}, "ground_state": {"method": "r²SCAN", "program": "our DFT code", "energy_above_hull_meV_per_atom": 20, "magnetic_order": "none"}, "notes_on_the_results": {"notes": ["Within 1.5 eV of the Fermi level the density of states, per eV and atom and averaged over about 0.1 eV, is highest (0.63) at −0.65 eV. Within 1.5 eV of the Fermi level it is lowest (0.35) at +0.40 eV."]}, "run_times": {"this_property": ["Our DFT code, r²SCAN single point with density of states, 2 runs (9 atoms, 9×9×9 k-mesh, 16×16×16 k-mesh for the density of states): 69 to 74 s each on 16 vCPUs (AMD EPYC).", "Of these, the runs added for the analysis of the shells (methods run: r²SCAN) used 18 vCPU-minutes.", "Of these, the runs added for the analysis of the Fermi level (methods run: r²SCAN) used 20 vCPU-minutes.", "A calculation may also rest on runs that weren't added for it."]}}